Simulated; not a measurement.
{"formula": "CaPtIn", "space_group": "Pnma", "property": "plasma frequency and Fermi velocity", "method": {"name": "r²SCAN", "program": "The DFT code and BoltzTraP2 26.3.1", "known_error": "In our tests on 28 metals, its plasma frequencies missed the measured ones by 13% in the median and were mostly too high, most of all in the magnets Fe and FeSn, at 1.7 and 2.6 times the measured."}, "notes": ["BoltzTraP2 interpolated the bands from 924 irreducible k-points. The sums over the Fermi surface are at 300 K, without spin–orbit coupling. The plasma frequency is Drude's, unscreened. All electrons are taken to have one mean free path λ, which isn't calculated. Correlations that make electrons heavier are left out."], "values": {"plasma_frequency_eV": 4.34, "rms_fermi_velocity_1e5_m_per_s": 6.21, "resistivity_times_mean_free_path_1e-16_ohm_m2": 17.2, "lowest_plasma_frequency_eV": 3.89, "highest_plasma_frequency_eV": 5.04, "resistivity_times_mean_free_path_along_best_axis_1e-16_ohm_m2": 12.0, "resistivity_times_mean_free_path_along_worst_axis_1e-16_ohm_m2": 24.5}, "structure": {"cell": {"a": 7.283, "b": 4.389, "c": 8.403}, "sites": [["Ca", "4c", 0.0307, 0.25, 0.1775], ["Pt", "4c", 0.2685, 0.25, 0.8767], ["In", "4c", 0.1487, 0.25, 0.5649]], "relaxed_in": "r²SCAN", "starting_structure": "a measured one from the Crystallography Open Database"}, "ground_state": {"method": "r²SCAN", "program": "dft", "energy_above_hull_meV_per_atom": 0, "magnetic_order": "none"}, "notes_on_the_results": {"notes": ["The plasma frequency is 5.04 eV along b, 3.99 along a and 3.89 along c, with a root mean square of 4.34.", "The resistivity times λ is 12.0 × 10⁻¹⁶ Ω m² along b, 19.7 along a and 24.5 along c, with a harmonic mean of 17.2."]}, "run_times": {"this_property": ["r²SCAN single point with band energies, 7 runs (12 atoms, 168 k-points): from 7 s (bands at 60 k-points) to 78 s (bands at 924 k-points) on 16 vCPUs, summing to 3.0 min.", "BoltzTraP2, band interpolation and Boltzmann transport, 4 runs (12 atoms, 7 bands): from 4 s (60 irreducible k-points) to 9 s (924 irreducible k-points) on 4 vCPUs (Intel Xeon), summing to 24 s.", "Together these used 50 vCPU-minutes."]}}